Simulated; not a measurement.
{"formula": "Sc4SeS5", "space_group": "C2/m", "property": "point defect", "of": {"defect": "S on Se's site"}, "method": {"name": "DD-RSH-CAM supercell at one k-point, with the atoms held where r²SCAN left them after a search in PBEsol, and corrected for its size", "program": "VASP 6.6.1, with our DFT code for the band gap and the permittivities, and pydefect 0.10.1 for the correction"}, "notes": ["Those differ slightly, which adds to the error of any difference between the runs, and can by itself fail a check.", "Charges from +2 to −2 were calculated, in a supercell of 50 atoms whose images lie 9.8 Å apart. There, at one mean-value k-point, away from Γ, VASP relaxed 16 defect structures with PBEsol, and then, with r²SCAN, the best at each charge that the defect held. A relaxation stops, often at its first step in the second functional, once it is predicted to gain under 4 meV more in the first or 8 meV in the second, and that gain is counted. One that runs out of steps may have up to 50 meV left. The size correction (after Kumagai and Oba) uses a static permittivity of 14 to 21 by axis, from our DFT code's perturbation theory with r²SCAN. That functional gives this crystal a direct gap of only 0.44 eV, so the permittivity is a rough one, from a coarse k-mesh that avoids the points of high symmetry.", "An electron that might trap itself beside it wasn't sought. Only the nearest neighbours are listed, so longer bonds may be left out."], "caution": "The crystal's structure or ground state is in some doubt; see the notes after the results.", "structure": {"cell": {"a": 16.132, "b": 3.732, "c": 7.65, "beta": 105.49}, "sites": [["Sc", "4i", 0.1809, 0, 0.1175], ["Sc", "4i", 0.495, 0, 0.7297], ["Se", "2a", 0, 0, 0], ["S", "2c", 0, 0, 0.5], ["S", "4i", 0.3386, 0, 0.1343], ["S", "4i", 0.3379, 0, 0.674]], "relaxed_in": "r²SCAN", "starting_structure": "a calculated one from the Alexandria database"}, "values": {"host_band_gap_eV": 1.28, "stable_charges": [0], "transition_levels": []}, "ground_state": {"method": "r²SCAN", "program": "our DFT code", "energy_above_hull_meV_per_atom": 95, "magnetic_order": "none"}, "notes_on_the_results": {"notes": ["VASP then ran DD-RSH-CAM on one of the defect's structures and on the perfect cell, with the atoms held. Those are the states that were stable in r²SCAN or might become so, and the hybrid hasn't tested any other charge. The valence-band top is the perfect cell's highest level, moved by r²SCAN's step from its k-point to the true top, and the gap of 1.3 eV is DD-RSH-CAM's by our DFT code. DD-RSH-CAM's share of exact exchange falls from 100% at short range to 14% at long range, which is the inverse of the crystal's electronic permittivity, and is half way between at 0.4 Å.", "The defect is neutral at every Fermi level, with no level found in the gap. No positive state was found to be stable in the gap. No negative state was found to be stable in the gap.", "Counting from the valence-band top, the study from r²SCAN's energies, in HSE06's gap of 1.0 eV, has no level in the gap.", "At a charge of 0, it has 6 Sc at 2.71 to 2.76 Å, where Se had 6 Sc at 2.77 to 2.82 Å.", "The remaining notes are on the crystal's structure and ground state.", "In r²SCAN, a gap as narrow as this crystal's is often half the real one, or less."], "on_the_method": {"known_error": "This sort of defect wasn't checked systematically, but donors' levels deeper than 0.1 eV were 0.4 eV from measured ones on average, and anion vacancies' 0.2 eV."}}, "run_times": {"this_property": ["Our DFT code, r²SCAN DFPT permittivity and Born charges with their ground state (10 atoms, 200 k-points, further k-points of its own for the field's response): 59 s on 16 vCPUs (AMD EPYC).", "Our DFT code, RPA@r²SCAN dielectric matrix at one q-point with its ground state (10 atoms, 3 k-points, 926 empty bands, 150 eV screening cutoff): 13 s on 16 vCPUs (AMD EPYC).", "Our DFT code, DD-RSH-CAM single point (10 atoms, 80 k-points): 1.8 min on 16 vCPUs (AMD EPYC).", "Our DFT code, DD-RSH-CAM's screened stand-in single point with band energies (10 atoms, 80 k-points, bands at 2 k-points): 2.9 min on 16 vCPUs (AMD EPYC).", "Our DFT code, r²SCAN single point (10 atoms, 36 k-points): 7 s on 4 vCPUs (AMD EPYC).", "Our DFT code, HSE06 single point with band energies (10 atoms, 80 k-points, bands at 2 k-points): 2.3 min on 16 vCPUs (AMD EPYC).", "Our DFT code, r²SCAN single point with band energies (10 atoms, 96 k-points, bands at 4 k-points): 12 s on 4 vCPUs (AMD EPYC).", "Our DFT code, r²SCAN DFPT permittivity and Born charges with their ground state (10 atoms, 36 k-points): 82 s on 16 vCPUs (AMD EPYC).", "Our DFT code, r²SCAN DFPT Γ-point phonons with their ground state (10 atoms, 36 k-points): 5.0 min on 16 vCPUs (AMD EPYC).", "pydefect, finite-size charge corrections, 18 runs: 2 to 4 s each on 4 vCPUs (AMD EPYC), summing to 46 s.", "Its runs, timed or not, include those on the perfect crystal, and the semilocal search for the defect's structures."]}}